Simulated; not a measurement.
{"formula": "NaSmP2S6", "space_group": "P2_1/c", "property": "relaxed structure and ground state", "method": {"name": "PBEsol", "program": "our DFT code", "in_general": "The crystal is relaxed with density functional theory in our DFT code, a plane-wave PAW code, using PBEsol, a GGA functional, with spin. DFT starts from a learned potential's guess (PET-MAD or PET-OMat) where that lies near the starting structure, and from the starting structure too where the guess goes far. A few collinear magnetic orders are tried wherever a moment survives, and the relaxation keeps the starting symmetry unless such an order lowers it. All this is at 0 K, for perfectly ordered crystals, without zero-point energy, spin–orbit coupling, a Hubbard U or long-range dispersion forces.", "caveats": ["Sm's empty 4f level may really lie below the conduction band, and narrow the gap.", "Holding 4f in the core can leave false steps in formation energy against La and Lu, which keep it in the valence. We haven't measured them in PBEsol. A frozen 4f shell overstates the lanthanides' contraction. In our r²SCAN tests against measured cells, insulators' volumes were typically 2% too large with Pr or Nd and 1 to 2% too small with Dy to Tm, against 0.5% too large with Y, La or Lu.", "Our PAW files hold the 4f electrons of Sm in the core, as those of a trivalent ion, so its 4f moments and levels are left out unless a method treats that shell by name."]}, "notes": ["Sm is calculated as trivalent, with its 4f electrons held in the core, so their moment and levels are left out. Its PAW file is pslibrary's, regenerated by Quantum ESPRESSO 7.5's atomic code with an added f projector that was set by agreement with VASP.", "Holding 4f in the core can leave false steps in formation energy against La and Lu, which keep it in the valence. We haven't measured them in PBEsol. A frozen 4f shell overstates the lanthanides' contraction. In our r²SCAN tests against measured cells, insulators' volumes were typically 2% too large with Pr or Nd and 1 to 2% too small with Dy to Tm, against 0.5% too large with Y, La or Lu. Sm's empty 4f level may really lie below the conduction band, and narrow the gap."], "structure": {"cell": {"a": 11.589, "b": 7.301, "c": 10.954, "beta": 112}, "sites": [["Na", "4e", 0.1433, 0.1092, 0.3717], ["Sm", "4e", 0.3451, 0.6098, 0.5871], ["P", "4e", 0.1943, 0.6167, 0.2451], ["P", "4e", 0.3263, 0.1026, 0.7475], ["S", "4e", 0.0935, 0.5073, 0.3409], ["S", "4e", 0.1179, 0.7006, 0.0562], ["S", "4e", 0.2166, 0.2047, 0.1268], ["S", "4e", 0.3093, 0.6813, 0.8511], ["S", "4e", 0.4101, 0.1887, 0.9374], ["S", "4e", 0.4519, 0.525, 0.185]], "relaxed_in": "PBEsol", "starting_structure": "a measured one from the Crystallography Open Database", "before_relaxation": {"space_group": "P2_1/c", "cell": {"a": 11.579, "b": 7.299, "c": 11.072, "beta": 111.3}, "sites": [["Na", "4e", 0.1397, 0.109, 0.3791], ["Sm", "4e", 0.3461, 0.6099, 0.5906], ["P", "4e", 0.1927, 0.6145, 0.2493], ["P", "4e", 0.3232, 0.1036, 0.7495], ["S", "4e", 0.0879, 0.5068, 0.3385], ["S", "4e", 0.1191, 0.7004, 0.0651], ["S", "4e", 0.216, 0.2029, 0.1333], ["S", "4e", 0.307, 0.6853, 0.8547], ["S", "4e", 0.407, 0.1877, 0.9356], ["S", "4e", 0.4491, 0.5197, 0.1857]]}}, "values": {"volume_Å3_per_atom": 21.48, "density_g_per_cm3": 3.31, "formation_energy_eV_per_atom": -0.961, "band_gap_eV": 2.68, "least_direct_gap_eV": 2.76, "magnetic_order_without_4f_moments": "none"}, "measured": ["Measured at an unlisted temperature: a = 11.579 Å, b = 7.299 Å, c = 11.072 Å and β = 111.30° (Goh et al., Journal of Solid State Chemistry 160, 195, 2001; COD 1526110). The relaxed volume is 1.4% smaller. In the measured cell, the relaxed fractional coordinates put every atom within 0.11 Å of its measured place."], "notes_on_the_results": {"notes": ["Relaxed NaSmP₂S₆: space group P2_1/c, 40 atoms in the primitive cell, 21.48 Å³ per atom, 3.31 g/cm³", "Neighbours: Na has 8 S at 2.93 to 3.47 Å [1 more S at 4.04 Å]. Sm has 9 S at 2.86 to 3.23 Å. P1 and P2 have 3 S at 2.01 to 2.05 Å and 1 P at 2.21 Å. S1 has 1 P at 2.01 Å, 2 Na at 2.95 and 2.96 Å and 1 Sm at 3.23 Å. S2 and S3 have 1 P at 2.02 Å, 1 Sm at 2.86 to 2.88 Å and 2 Na at 2.93 to 3.47 Å. S4 and S5 have 1 P at 2.03 to 2.04 Å, 2 Sm at 2.89 to 3.12 Å and 1 Na at 2.93 to 3.25 Å. S6 has 1 P at 2.05 Å and 2 Sm at 2.89 and 2.97 Å. The shortest Sm–P distance is 3.49 Å and Na–P 3.60 Å.", "Formation energy: −0.961 eV per atom, from bcc Na (space group Im-3m), rhombohedral Sm (space group R-3m), black P (space group Cmce; measured enthalpies usually start from red P or else from white P, which lies higher) and orthorhombic S₈ (space group Fddd).", "Magnetism: no moments survive from a start with parallel spins. Sm's 4f moment is left out, since its 4f electrons are held in the core.", "Band gap (PBEsol): 2.68 eV, indirect, from a point near k = (0.33, 0.33, −0.42) to a point near k = (0.11, 0, −0.25). The least direct gap is 2.76 eV, at Γ. Here k is in the reciprocal axes of the conventional cell."]}, "run_times": {"this_calculation": ["The learned potential PET-OMat, first guess at the structure, which DFT may not use (40 atoms): 16 s on 4 vCPUs (AMD EPYC).", "Our DFT code, PBEsol single point, 2 runs (40 atoms): 18 s (12 k-points, spin-polarised) and 40 s (48 k-points) on 16 vCPUs (Intel Xeon).", "Our DFT code, PBEsol relaxation (40 atoms, 12 k-points, 9 steps): 63 s on 16 vCPUs (Intel Xeon).", "Our DFT code, PBEsol single point with band energies, 3 runs (40 atoms, 18 k-points): from 13 s (bands at 8 k-points) to 46 s (bands at 60 k-points) on 16 vCPUs (Intel Xeon), summing to 90 s.", "Together these used 57 vCPU-minutes."]}}